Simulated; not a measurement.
{"formula": "BaHfPt", "space_group": "P4/nmm", "property": "orbital make-up of the electronic states", "method": {"name": "r²SCAN, with Löwdin's projections of the states", "program": "our DFT code", "known_error": "In our tests on 61 crystals, our DFT code and VASP agreed within 0.05 eV on a centre and 1 point on a share nine times in ten, but another choice of orbitals often changes a share by 10 to 60% of itself, and typically moves a centre by 0.1 eV, or by 0.3 for an early metal's d and 0.7 for a metal's p."}, "notes": ["Our DFT code projects the states on free atoms' orbitals, made orthogonal by Löwdin's method, and our own script averages over energy, so counts and shares are approximate.", "A shell's centre is the mean energy of the middle 80% of its filled states, over all its element's atoms, and its marks are the means around their 10% and 90% points. Its count includes its share of the bonds, so a formally empty shell has one too.", "Energies are from the Fermi level, and states are counted down to −12 eV, or −17 for Ba 5p and Hf 5d. A shell may have gaps between its marks, so its centre is a mean and needn't be a level. Weight in a distant band can pull a mark far out, and the centre too.", "Densities of states are of both spins, and are converged to about 5%, except beside narrow peaks and in dips. Those at the Fermi level are averaged over about 0.1 eV, so beside a steep edge they take in its tail.", "The rest of the states lies in shells that aren't named, such as most elements' outer s, or in no orbital, as between the atoms. Most metals' empty p shells aren't projected on, so their neighbours' counts and shares take in part of that weight.", "The empty d shell of Ba is projected on for the shares, and not for the counts.", "The d shell of Ba is wide enough to take in part of the neighbours' states, so its weight at the Fermi level can be too high.", "These states are calculated without spin–orbit coupling, which would split Ba 5p, Hf 5d and Pt 5d."], "structure": {"origin_choice": 2, "cell": {"a": 4.754, "c": 7.546}, "sites": [["Ba", "2c", 0.25, 0.25, 0.3735], ["Hf", "2a", 0.75, 0.25, 0], ["Pt", "2c", 0.25, 0.25, 0.8349]], "relaxed_in": "r²SCAN", "starting_structure": "a calculated one from the Alexandria database"}, "values": {"filled_shells": {"Ba 5p": {"electrons_per_atom": 6.0, "centre_eV": -14.07, "lower_mark_eV": -14.5, "upper_mark_eV": -13.8}, "Hf 5d": {"electrons_per_atom": 3.2, "centre_eV": -2.35, "lower_mark_eV": -4.7, "upper_mark_eV": -0.2}, "Pt 5d": {"electrons_per_atom": 8.9, "centre_eV": -3.95, "lower_mark_eV": -4.6, "upper_mark_eV": -3.2}}, "states_at_the_fermi_level_per_eV_per_atom": 1.0, "mean_states_per_eV_per_atom_in_ranges_from_the_fermi_level": {"−1.5 to 0 eV": 0.69, "−0.3 to 0 eV": 1.03, "0 to 0.3 eV": 1.03, "0 to 1.5 eV": 0.69}, "shares_at_the_fermi_level_percent": {"Hf 5d": 39, "Ba 5d": 37, "Pt 5d": 6, "the rest": 18}, "states_at_the_fermi_level_per_eV_per_atom_of_its_element": {"Ba 5d": 1.11, "Hf 5d": 1.18, "Pt 5d": 0.16}}, "ground_state": {"method": "r²SCAN", "program": "our DFT code", "energy_above_hull_meV_per_atom": 65, "magnetic_order": "none"}, "notes_on_the_results": {"notes": ["Within 1.5 eV of the Fermi level the density of states, per eV and atom and averaged over about 0.1 eV, is highest (1.14) at the upper end of that range. Within 1.5 eV of the Fermi level it is lowest (0.23) at −0.95 eV."]}, "run_times": {"this_property": ["Our DFT code, r²SCAN single point with density of states, 2 runs (6 atoms, 320 k-points, 1,764-point k-mesh for the density of states): 42 to 43 s each on 4 vCPUs (AMD EPYC).", "Of these, the runs added for the analysis of the shells (methods run: r²SCAN) used 2.9 vCPU-minutes.", "Of these, the runs added for the analysis of the Fermi level (methods run: r²SCAN) used 2.8 vCPU-minutes.", "A calculation may also rest on runs that weren't added for it."]}}